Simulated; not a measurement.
{"formula": "MnGa2Se2S2", "space_group": "P1", "property": "surface energy and band edges", "of": {"face": "(1 0 0)", "terminations": ["Se, with Mn at 0.65 Å beneath it as cut", "S, with Ga at 0.55 Å, S at 1.10 Å and Ga at 1.73 Å beneath it as cut"]}, "method": {"name": "r²SCAN on a slab", "program": "dft"}, "notes": ["The cut breaks 3.0 Ga–Se (2.41 Å) and 3.0 Mn–S (2.42 Å) bonds per nm², for the two new faces together.", "The slab's two sides differ, so its energy and stress are their means, and any pair of numbers is in the order of the terminations.", "The slab is bare and stoichiometric. A learned potential (PET-OMat) chose its cut.", "The remaining notes are on the crystal's structure and ground state.", "r²SCAN can choose the wrong magnetic order, or give one to a crystal that really has none."], "caution": "Some of these results are doubtful; see the notes after them.", "structure": {"cell": {"a": 5.564, "b": 5.599, "c": 6.543, "alpha": 114.47, "beta": 114.74, "gamma": 90.1}, "sites": [["Mn", "1a", 0, 0, 0], ["Ga", "1a", 0.259, 0.7622, 0.4985], ["Ga", "1a", 0.4981, 0.5199, 0.9971], ["Se", "1a", 0.1149, 0.1455, 0.726], ["Se", "1a", 0.8683, 0.4003, 0.2699], ["S", "1a", 0.387, 0.8766, 0.2546], ["S", "1a", 0.6096, 0.6309, 0.7425]], "relaxed_in": "r²SCAN", "starting_structure": "a calculated one from the Open Quantum Materials Database", "slab": {"atoms": 70, "thickness_A": 24.7, "surface_cell": {"a": 6.54, "b": 10.37, "gamma": 100.6}}}, "values": {"mean_surface_energy_J_per_m2": null, "ionisation_energy_eV": null, "electron_affinity_eV": null}, "ground_state": {"method": "r²SCAN", "program": "dft", "energy_above_hull_meV_per_atom": 5, "magnetic_order": "antiferromagnetic"}, "notes_on_the_results": {"notes": ["As cut, the slab has an electric field inside, from a polar cut or from charge that passes between its sides, and it wasn't relaxed. Another termination of this face needn't have one. Such a field tilts a slab's levels, and makes its energy depend on its thickness. So its figures are unreliable, and none is given as a value.", "The remaining notes are on the crystal's structure and ground state.", "Without a U, the gap in r²SCAN of a compound with moments on an open d shell can be several times too narrow."], "on_the_method": {"known_error": "None applies, since it gives no value."}}, "run_times": {"this_property": ["The learned potential PET-OMat, first guess at the structure, which DFT may not use (14 atoms): 7 s on 4 vCPUs (Intel Xeon).", "The learned potential PET-OMat, screening and relaxations of candidate slabs, 6 runs (at most 96 atoms): from 46 s (1 face) to 5.8 min (14 faces) on 16 vCPUs (AMD EPYC), summing to 15 min.", "r²SCAN single point, 32 runs (spin-polarised): from 12 s (14 atoms, 40 k-points) to 15 min (70 atoms, 54 k-points, cell with vacuum) on 16 vCPUs (Intel Xeon), summing to 2.4 h.", "r²SCAN single point with band energies (14 atoms, 24 k-points, bands at 1 k-point, spin-polarised): 30 s on 4 vCPUs (Intel Xeon).", "HSE06 single point with band energies (14 atoms, 24 k-points, bands at 5 k-points, spin-polarised): 74 s on 16 vCPUs (Intel Xeon).", "Together these used 43 vCPU-hours.", "These runs were for 10 cuts of its faces together."]}}